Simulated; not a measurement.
{"formula": "Au6SnSb", "space_group": "I4/mmm", "property": "Mössbauer parameters", "of": {"nucleus": "121Sb"}, "method": {"name": "r²SCAN", "program": "dft", "known_error": "In our tests its isomer shifts missed 16 measured ones by 0.5 mm/s on average, and its quadrupole couplings missed 83 measured ones of various elements, three of them Sb's, by 10% in the median."}, "notes": ["The parameters are for atoms at rest. Velocities are for the γ ray of 37.13 keV. The coupling is eQVzz, for the ground level's tabulated quadrupole moment Q of −543 mb (Stone, IAEA, INDC(NDS)-0833, 2021).", "The isomer shift is against InSb, from the density at the nucleus by a straight line that is fitted to the measured shifts of 16 sites. In our tests that line put InSb itself at +0.47 mm/s, and not at zero. How well it ranks similar crystals hasn't been tested.", "Spin–orbit coupling is left out, which can move the gradients at and beside Au, Sn and Sb. In our tests it moved some heavy elements' by next to nothing, and Bi's in Bi₂Se₃ by over half."], "caution": "Some of these results are doubtful; see the notes after them.", "values": {"sites": {"Sb": {"isomer_shift_mm_per_s": -3.2, "quadrupole_coupling_mm_per_s": 3.78, "Vzz_1e21_V_per_m2": -8.63, "asymmetry": 0.05, "Vzz_axis": "along c (towards a neighbouring Au)"}}}, "structure": {"cell": {"a": 5.256, "c": 11.302}, "sites": [["Au", "4e", 0, 0, 0.2476], ["Au", "8g", 0, 0.5, 0.1276], ["Sn", "2a", 0, 0, 0], ["Sb", "2b", 0, 0, 0.5]], "relaxed_in": "r²SCAN", "starting_structure": "a calculated one from the Alexandria database"}, "ground_state": {"method": "r²SCAN", "program": "dft", "energy_above_hull_meV_per_atom": 75, "magnetic_order": "none"}, "notes_on_the_results": {"notes": ["At Sb, a coarser mesh of k-points changes the quadrupole coupling by 0.20 mm/s.", "By Löwdin's projections, Sb's valence shell holds 1.87 s and 3.38 p electrons, of which the p orbital along the axis of Vzz holds 1.20 electrons, and the two across it 1.09 each on average. These counts move charge from anions to cations, so they compare only between sites with like neighbours, and to about 0.03 electron. In our tests an imbalance of under 0.2 electron followed the gradient poorly. In a few test crystals an s electron was worth about −19 mm/s of shift, and a p electron +1.", "The remaining notes are on the crystal's structure and ground state.", "The crystal's relaxation began in space group Fmmm with 8 atoms in the primitive cell, and ended within 0.03 Å of the higher symmetry of space group I4/mmm."]}, "run_times": {"this_property": ["r²SCAN single point with electric field gradients, 2 runs (8 atoms): 8 s (1,152 k-points) and 21 s (2,592 k-points) on 16 vCPUs (AMD EPYC).", "r²SCAN single point (8 atoms, 600 k-points): 41 s on 4 vCPUs (AMD EPYC).", "Together these used 10 vCPU-minutes."]}}